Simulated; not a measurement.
{"formula": "Pb5Zr4TiO15", "space_group": "Cm", "property": "spin–orbit splittings at the band edges", "method": {"name": "r²SCAN with spin–orbit coupling", "program": "dft", "known_error": "In our tests on 11 semiconductors with no atom heavier than tellurium, r²SCAN's split-off energies were typically 5% under the measured ones (in Carrier and Wei, arXiv:cond-mat/0403409), while its gaps are usually too narrow, and its spin splittings have had only one test against measurement (Sakano et al., arXiv:1205.3005)."}, "notes": ["The bands, and so the gap, were made self-consistent with spin–orbit coupling, with no atom moved.", "Coordinates of k are in the reciprocal axes of the conventional cell.", "The remaining notes are on the crystal's structure and ground state.", "In a wide-gap oxide of Ti, V, Nb, Ta, Mo or W, the gap in r²SCAN is typically 0 to 15% below the measured edge of absorption, by our tests.", "With spin–orbit coupling a gap in r²SCAN is usually too narrow, so it needn't be nearer the real one than the gap without."], "values": {"r²SCAN_gap_without_the_coupling_eV": 3.32, "r²SCAN_gap_with_the_coupling_eV": 3.12, "valence_top_at": "near k = (0, 0.03, 0.5)", "conduction_bottom_at": "near k = (0, 0.03, 0.5)", "valence_spin_splitting_meV": 17, "valence_spin_splitting_coefficient_α_eV_Å": 0.34, "conduction_spin_splitting_meV": 14, "conduction_spin_splitting_coefficient_α_eV_Å": 0.24}, "structure": {"cell": {"a": 5.959, "b": 5.865, "c": 20.567, "beta": 90.74}, "sites": [["Pb", "2a", 0, 0, 0], ["Pb", "2a", 0.0004, 0, 0.204], ["Pb", "2a", -0.0019, 0, 0.7963], ["Pb", "2a", -0.0017, 0, 0.408], ["Pb", "2a", 0.9945, 0, 0.5936], ["Zr", "2a", 0.4425, 0, 0.704], ["Zr", "2a", 0.4457, 0, 0.315], ["Zr", "2a", 0.4443, 0, 0.9077], ["Zr", "2a", 0.4455, 0, 0.1115], ["Ti", "2a", 0.468, 0, 0.5099], ["O", "2a", 0.3956, 0, 0.6049], ["O", "2a", 0.4003, 0, 0.0126], ["O", "2a", 0.4, 0, 0.421], ["O", "2a", 0.3993, 0, 0.8088], ["O", "2a", 0.402, 0, 0.2165], ["O", "4b", 0.1554, 0.2525, 0.5147], ["O", "4b", 0.1613, 0.2368, 0.7122], ["O", "4b", 0.1637, 0.2364, 0.1196], ["O", "4b", 0.1655, 0.2375, 0.3231], ["O", "4b", 0.1624, 0.2363, 0.9157]], "relaxed_in": "r²SCAN", "starting_structure": "a calculated one from the Materials Project"}, "ground_state": {"method": "r²SCAN", "program": "dft", "energy_above_hull_meV_per_atom": 34, "magnetic_order": "none"}, "notes_on_the_results": {"notes": ["Without the coupling, neither edge is a threefold level that lies clear of the other bands, so no split-off energy is given.", "Spins at the valence edge: the band's two branches lie 17 meV apart. The edge lies 0.025 Å⁻¹ from the zone-boundary point k = (0, 0, 0.5), where time reversal makes them meet, and 2.2 meV higher than the band there. Near that point they part by 2αk, with a linear coefficient α of 0.34 eV Å along [2 0 3], 0.11 along [0 1 0], and next to nothing at right angles to both. The spins keep mostly to one axis, along [0 1 0]. Their component along it makes up 91% of their squared length, with each direction of k weighted by its splitting squared. Rashba's pattern makes up 78% of the spins' squared length, with the same weights.", "Spins at the conduction edge: the band's two branches lie 14 meV apart. The edge lies 0.030 Å⁻¹ from the zone-boundary point k = (0, 0, 0.5), where time reversal makes them meet, and 2.1 meV lower than the band there. Near that point they part by 2αk, with a linear coefficient α of 0.24 eV Å roughly across [1 0 0] and next to nothing along it. The spins mix Rashba's pattern with Dresselhaus's. Their component along any one axis makes up at most 58% of their squared length, with each direction of k weighted by its splitting squared. Rashba's pattern makes up 48% of the spins' squared length, with the same weights."]}, "run_times": {"this_property": ["r²SCAN+SOC single point with band energies (25 atoms, 32 k-points, with a search for the band edges over many further k-points): 78 s on 16 vCPUs (AMD EPYC)."]}}